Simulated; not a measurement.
{"formula": "Cu2InSn", "space_group": "Pmm2", "property": "orbital make-up of the electronic states", "method": {"name": "r²SCAN, with Löwdin's projections of the states", "program": "our DFT code", "known_error": "In our tests on 61 crystals, our DFT code and VASP agreed within 0.05 eV on a centre and 1 point on a share nine times in ten, but another choice of orbitals often changes a share by 10 to 60% of itself, and typically moves a centre by 0.1 eV, or by 0.3 for an early metal's d and 0.7 for a metal's p."}, "notes": ["Our DFT code projects the states on free atoms' orbitals, made orthogonal by Löwdin's method, and our own script averages over energy, so counts and shares are approximate.", "A shell's centre is the mean energy of the middle 80% of its filled states, over all its element's atoms, and its marks are the means around their 10% and 90% points. Its count includes its share of the bonds, so a formally empty shell has one too.", "Energies are from the Fermi level, and states are counted down to −12 eV, or −17 for In 5s, In 5p, Sn 5s and Sn 5p. A shell may have gaps between its marks, so its centre is a mean and needn't be a level. Weight in a distant band can pull a mark far out, and the centre too.", "Densities of states are of both spins, and are converged to about 5%, except beside narrow peaks and in dips. Those at the Fermi level are averaged over about 0.1 eV, so beside a steep edge they take in its tail.", "The rest of the states lies in shells that aren't named, such as most elements' outer s, or in no orbital, as between the atoms. Most metals' empty p shells aren't projected on, so their neighbours' counts and shares take in part of that weight.", "These states are calculated without spin–orbit coupling, which would split In 5p and Sn 5p.", "The remaining notes are on the crystal's structure and ground state.", "r²SCAN puts grey tin, the reference for Sn, about 0.1 eV per atom too far below white tin, the metal (against the real difference in Mehl et al., arXiv:2010.07168). So a metal's formation energy can be about 0.1 eV too high for each Sn atom, as our fit to measured intermetallics also finds, with a wide scatter. That changes its energy above the hull only where elemental Sn is a competing phase."], "structure": {"cell": {"a": 4.52, "b": 5.333, "c": 9.28}, "sites": [["Cu", "1a", 0, 0, 0], ["Cu", "1b", 0, 0.5, 0.4972], ["Cu", "2g", 0, 0.2479, 0.7495], ["Cu", "2g", 0, 0.2498, 0.2492], ["In", "1c", 0.5, 0, 0.1667], ["In", "1c", 0.5, 0, 0.8354], ["In", "1d", 0.5, 0.5, 0.3307], ["Sn", "1a", 0, 0, 0.4973], ["Sn", "1b", 0, 0.5, 0.0007], ["Sn", "1d", 0.5, 0.5, 0.6646]], "relaxed_in": "r²SCAN", "starting_structure": "a calculated one, made by putting other elements into a structure from the Materials Project or the Crystallography Open Database and relaxing it with the learned potential PET-OMat"}, "values": {"filled_shells": {"Cu 3d": {"electrons_per_atom": 9.7, "centre_eV": -3.66, "lower_mark_eV": -4.7, "upper_mark_eV": -2.7}, "In 5s": {"electrons_per_atom": 1.2, "centre_eV": -6.02, "lower_mark_eV": -9.1, "upper_mark_eV": -1.7}, "In 5p": {"electrons_per_atom": 2.3, "centre_eV": -3.67, "lower_mark_eV": -8.3, "upper_mark_eV": -0.7}, "Sn 5s": {"electrons_per_atom": 1.6, "centre_eV": -7.44, "lower_mark_eV": -10.0, "upper_mark_eV": -1.9}, "Sn 5p": {"electrons_per_atom": 2.8, "centre_eV": -3.43, "lower_mark_eV": -7.1, "upper_mark_eV": -0.6}}, "states_at_the_fermi_level_per_eV_per_atom": 0.38, "mean_states_per_eV_per_atom_in_ranges_from_the_fermi_level": {"−1.5 to 0 eV": 0.35, "−0.3 to 0 eV": 0.33, "0 to 0.3 eV": 0.37, "0 to 1.5 eV": 0.34}, "shares_at_the_fermi_level_percent": {"Sn 5p": 42, "In 5p": 20, "Cu 3d": 14, "In 5s": 8, "Sn 5s": 6, "the rest": 10}, "states_at_the_fermi_level_per_eV_per_atom_of_its_element": {"Cu 3d": 0.1, "In 5s": 0.12, "In 5p": 0.3, "Sn 5s": 0.095, "Sn 5p": 0.65}}, "ground_state": {"method": "r²SCAN", "program": "our DFT code", "energy_above_hull_meV_per_atom": 64, "magnetic_order": "none"}, "notes_on_the_results": {"notes": ["Within 1.5 eV of the Fermi level the density of states, per eV and atom and averaged over about 0.1 eV, is highest (0.38) at −1.05 eV. Within 1.5 eV of the Fermi level it is lowest (0.26) at the upper end of that range.", "The remaining notes are on the crystal's structure and ground state.", "Another structure of this formula, one from Alexandria in space group Pmmn, lies 36 meV per atom below the crystal."]}, "run_times": {"this_property": ["Our DFT code, r²SCAN single point with density of states (12 atoms, 224 k-points, 1,365-point k-mesh for the density of states): 2.1 min on 16 vCPUs (Intel Xeon)."]}}